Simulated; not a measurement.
{"formula": "Y5Ge3", "space_group": "P6_3/mcm", "property": "surface energy and work function", "of": {"face": "(1 0 -1 1)", "termination": "half a plane of Y, with Ge at 0.73 Å, Y at 0.84 Å, YGe at 1.25 Å, Y at 1.65 Å, Ge at 1.77 Å and 2 Y at 2.46 Å beneath it as cut"}, "method": {"name": "r²SCAN on a slab", "program": "dft", "known_error": "In our r²SCAN tests, work functions were 0.2 eV too low on average and up to 0.7 (37 faces of 16 crystals), and five elements' mean surface energies within 21% of measurement; compounds' are untested."}, "notes": ["The surface stress is rough: in our test on one face of a metal, it went from 0.8 to 1.9 N/m with the mesh and the thickness.", "The cut leaves half of one plane on each side, and a face that ends in a whole plane can have very different values.", "The cut breaks 19.3 Y–Ge (2.92 to 3.46 Å) and 14.4 Y–Y (3.22 to 3.66 Å) bonds per nm², for the two new faces together.", "The slab is bare and stoichiometric. A learned potential (PET-OMat) chose its cut and starting positions, from which r²SCAN relaxed it. A reconstruction may have been missed, and no other thickness was tried."], "values": {"surface_energy_J_per_m2": 1.35, "work_function_eV": 3.09, "tensile_surface_stress_averaged_over_directions_N_per_m": 1.0, "outer_atoms_move_out_from_slab_middle_A": {"Y": -0.34}}, "structure": {"cell": {"a": 8.496, "c": 6.442}, "sites": [["Y", "4d", "1/3", "2/3", 0], ["Y", "6g", 0.2429, 0, 0.25], ["Ge", "6g", 0.6069, 0, 0.25]], "relaxed_in": "r²SCAN", "starting_structure": "a calculated one from the Materials Project", "slab": {"atoms": 48, "thickness_A": 14.5, "surface_cell": {"a": 8.5, "b": 10.66, "gamma": 66.5}}}, "ground_state": {"method": "r²SCAN", "program": "dft", "energy_above_hull_meV_per_atom": 0, "magnetic_order": "none"}, "notes_on_the_results": {"notes": ["Another cut of this face gives 1.36 J/m², as the mean of its two sides.", "Another cut of this face gives 1.35 J/m²."]}, "run_times": {"this_property": ["The learned potential PET-OMat, first guess at the structure, which DFT may not use (16 atoms): 11 s on 4 vCPUs (Intel Xeon).", "The learned potential PET-OMat, screening and relaxations of candidate slabs, 3 runs (at most 112 atoms): from 49 s (1 face) to 4.1 min (12 faces) on 16 vCPUs, summing to 5.8 min.", "r²SCAN relaxation in a fixed cell, 6 runs (cell with vacuum): from 54 s (32 atoms, 25 k-points, 5 steps) to 85 min (96 atoms, 12 k-points, 7 steps) on 16 vCPUs (AMD EPYC), summing to 1.8 h.", "r²SCAN single point, 9 runs: from 18 s (16 atoms, 539 k-points) to 4.9 min (48 atoms, 42 k-points, cell with vacuum) on 16 vCPUs (AMD EPYC), summing to 15 min.", "r²SCAN single point (96 atoms, 24 k-points, cell with vacuum): 6.9 min on 32 vCPUs (AMD EPYC).", "Together these used 38 vCPU-hours.", "These runs were for 6 cuts of its faces together."]}}